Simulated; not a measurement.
{"series": "A radical breaks one of a surface atom's bonds (the etchant: F; the surface: Ge(100)-(2×1), with one F on each dimer atom; the site: 1; the atom's end groups at first: F; the atom that the radical attacks: the reacting one; the kind of bond: one to the solid; the earlier steps' gas: F₂)", "what_changes": "the number of earlier steps on that atom, and where an atom has unlike bonds the one that breaks", "about": "These values are gathered from the members' own records, and the series may have further members that aren't given here. A pair of members is compared in the methods that have both. The methods disagree on it if two put it in opposite orders, each by more than any stated margin, and it's otherwise too close to tell if one is within that margin. Signs are counted likewise. A percentage is null where the mean size is within the margin. Agreement between methods doesn't show that they're right.", "quantities": [{"quantity": "the reaction energy, in eV", "methods_and_checks": [{"for": ["0, (*Ge)₂(*GeF)GeF, bond to *Ge (a back bond)", "2, (*Ge)GeF₃, bond to *Ge (a back bond)"], "about": "Plane-wave PAW DFT on slabs in the DFT code, with no zero-point terms. A learned potential proposed the structures, r²SCAN+rVV10 converged them, and any other method is a single point on those. For five abstractions of H from silanes and germane by H or Br atoms in the gas, whose measured activation energies are 0.03 to 0.22 eV, r²SCAN+rVV10 and HSE06-D3(BJ) gave no barrier, and CCSD(T) on r²SCAN+rVV10's paths was 67% too low, so all missed our mark. The highest step of one atom's removal didn't predict the measured activation energies of eight whole etches of Si and SiO₂, and missed our mark. Three of those, all by halogens or their atoms, had a stage for which no path to a stable product was found, and the other five were off by 0.8 eV on average (about 80%). RPBE has no dispersion term, so can put a state that dispersion binds, as it does a large adsorbed molecule, far too high. The methods' agreement is therefore also counted without it."}, {"for": ["0, (*Ge)₂(*GeF)GeF, bond to *GeF (a dimer bond)", "1, (*Ge)₂GeF₂, bond to *Ge (a back bond)"], "about": "Plane-wave PAW DFT on slabs in the DFT code, with no zero-point terms. A learned potential proposed the structures, r²SCAN+rVV10 converged them, and any other method is a single point on those. For five abstractions of H from silanes and germane by H or Br atoms in the gas, whose measured activation energies are 0.03 to 0.22 eV, r²SCAN+rVV10 and HSE06-D3(BJ) gave no barrier, and CCSD(T) on r²SCAN+rVV10's paths was 67% too low, so all missed our mark. The highest step of one atom's removal didn't predict the measured activation energies of eight whole etches of Si and SiO₂, and missed our mark. Three of those, all by halogens or their atoms, had a stage for which no path to a stable product was found, and the other five were off by 0.8 eV on average (about 80%). RPBE has no dispersion term, so can put a state that dispersion binds, as it does a large adsorbed molecule, far too high. The methods' agreement is therefore also counted without it. A value “on a cluster” is a hybrid's on the slab, corrected to the named method on a cluster that is cut from it, and so isn't independent of that hybrid's."}], "members": [{"member": "0, (*Ge)₂(*GeF)GeF, bond to *Ge (a back bond)", "note": "Its own record lists a doubt. One of its states has partly filled levels, and so no true spin state.", "r²SCAN+rVV10": -3.1, "HSE06-D3(BJ)": -2.77, "rev-vdW-DF2": -3.42, "RPBE": -2.93}, {"member": "0, (*Ge)₂(*GeF)GeF, bond to *GeF (a dimer bond)", "note": "Its own record lists a doubt.", "r²SCAN+rVV10": -3.74, "HSE06-D3(BJ)": -3.45, "rev-vdW-DF2": -3.93, "RPBE": -3.29, "ωB97M-V on a cluster": -3.65}, {"member": "1, (*Ge)₂GeF₂, bond to *Ge (a back bond)", "note": "Its own record lists a doubt. One of its states has partly filled levels, and so no true spin state. ", "r²SCAN+rVV10": -3.13, "HSE06-D3(BJ)": -2.83, "rev-vdW-DF2": -3.38, "RPBE": -2.88, "ωB97M-V on a cluster": -2.97}, {"member": "2, (*Ge)GeF₃, bond to *Ge (a back bond)", "note": "Its own record lists a doubt. A search for the etchant's first reaction there has a record of its own. Earlier steps left its group in a pit, and the value includes the relief of any strain there.", "r²SCAN+rVV10": -2.72, "HSE06-D3(BJ)": -2.76, "rev-vdW-DF2": -3.14, "RPBE": -3.91}], "agreement": {"margin": 0.03, "all methods but RPBE and ωB97M-V on a cluster": {"on_each_member's_sign": {"agree": 4, "disagree": 0}, "on_each_pair's_order": {"agree": 4, "disagree": 1, "too_close_to_tell": 1}}, "all methods": {"on_each_member's_sign": {"agree": 4, "disagree": 0}, "on_each_pair's_order": {"agree": 2, "disagree": 4}}, "HSE06-D3(BJ) against r²SCAN+rVV10": {"on_each_member's_sign": {"agree": 4, "disagree": 0}, "on_each_pair's_order": {"agree": 4, "disagree": 0, "too_close_to_tell": 2}, "mean_difference": 0.22, "mean_absolute_difference_as_percent_of_the_mean_size": 7.6, "mean_absolute_difference_in_changes_between_members_as_percent_of_their_mean_size": 36.2}, "rev-vdW-DF2 against r²SCAN+rVV10": {"on_each_member's_sign": {"agree": 4, "disagree": 0}, "on_each_pair's_order": {"agree": 5, "disagree": 0, "too_close_to_tell": 1}, "mean_difference": -0.295, "mean_absolute_difference_as_percent_of_the_mean_size": 9.3, "mean_absolute_difference_in_changes_between_members_as_percent_of_their_mean_size": 24.6}, "RPBE against r²SCAN+rVV10": {"on_each_member's_sign": {"agree": 4, "disagree": 0}, "on_each_pair's_order": {"agree": 2, "disagree": 3, "too_close_to_tell": 1}, "mean_difference": -0.08, "mean_absolute_difference_as_percent_of_the_mean_size": 16.2, "mean_absolute_difference_in_changes_between_members_as_percent_of_their_mean_size": 161.8}, "ωB97M-V on a cluster against r²SCAN+rVV10": {"on_each_member's_sign": {"agree": 2, "disagree": 0}, "on_each_pair's_order": {"agree": 1, "disagree": 0}, "mean_difference": 0.125, "mean_absolute_difference_as_percent_of_the_mean_size": 3.6, "mean_absolute_difference_in_changes_between_members_as_percent_of_their_mean_size": 11.5}}}]}